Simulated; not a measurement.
{"material": "I4/mcm Ir₃Si(001) on Cmcm YGe(001)", "family": "joints between two conductors", "design": {"substrate": "YGe", "film": "Ir3Si", "fit": 1}, "method": "One abrupt interface between two stoichiometric slabs in vacuum, at 0 K, with the film strained to the substrate. Indices are on the axes of each space group's standard setting. Each crystal was relaxed beforehand in r²SCAN+rVV10 in VASP. The learned potential PET-MAD ranked its faces and endings, and with D3 chose the arrangement, and but for magnetic metals and some other magnets set the film's thinning and inner displacements and each slab's far face, which DFT holds as they are. r²SCAN+rVV10 in our DFT code (PAW, 480 eV, dipole correction) relaxed up to 6 Å on each side of the interface, and the same atoms of each slab alone, for up to three pairs of endings. The values are those of the pair with the highest work of separation less the cost of its two cuts, which is the potential's less what the bare slabs gain in DFT.", "check_against_measurements": {"summary": "The works were compared with published values for 30 pairs. The 6 pairs of solid elements, whose values rest on estimated surface energies, were 0.27 J/m² off (root mean square), but the 24 of a metal on a carbide, nitride or boride, mostly measured as liquid drops and then raised by 28% (the median by which the solid metals' calculated surface energies exceed their liquids' measured surface tensions), were 1.3 J/m² too high on average, and their differences hardly beat predicting none (1.15 against 1.26 J/m²). The work functions of 41 faces, nearly all of elements, were 0.31 eV off, and 0.11 eV too low on average. Works between other compounds, and the distance, are unchecked. About a fifth of the library was added after this comparison: most of its magnets, ordered alloys and semimetals, every crystal of over 24 atoms, and those with Pr, Nd or a noble gas.", "properties": {"work of separation": {"bar": "missed, with an error in a change of 1.18 J/m², against a bar of 0.45 and 1.44 for predicting no change", "least_change_taken_as_resolved": "1.45 J/m²"}, "contact potential": {"bar": "missed, with an error in a change of 0.41 eV, against a bar of 0.30 and 0.82 for predicting no change", "least_change_taken_as_resolved": "0.45 eV"}}}, "warnings": ["Nothing tests how far the two crystals would react in time, or whether this interface could be grown. Other faces, endings or oxygen contents can give very different values."], "substrate": {"formula": "YGe", "space_group": "Cmcm", "lattice_lengths_A": [4.276, 10.685, 3.942], "face": "(001)", "cells_in_the_ending": 1, "outer_planes_before_relaxing": "YGe, YGe at 2.0 Å", "on_the_relaxed_bare_face": "each element's outermost atom lies at a depth of 0.0 Å for Ge and 0.1 Å for Y", "bare_work_function_eV": 3.25}, "film": {"formula": "Ir3Si", "space_group": "I4/mcm", "lattice_lengths_A": [5.228, 5.228, 7.962], "face": "(001)", "cells_in_the_ending": 1, "outer_planes_before_relaxing": "Ir₄, Ir₂Si₂ at 2.0 Å", "on_the_relaxed_bare_face": "each element's outermost atom lies at a depth of 0.0 Å for Ir and 1.9 Å for Si", "note": "The lattice lengths are the unstrained crystal's, and the bare levels the strained film's.", "bare_work_function_eV": 5.27}, "fit": "4 cells of Ir₃Si(001) on 5 of YGe(001), with [010] along [010], in 114.2 Å² and 156 atoms; the film is strained by +2.2% and +2.2% in the plane and −1.8% along its normal", "values": {"work_of_separation_J_per_m2": 3.88, "shortest_distance_across_A": 2.39, "contact_potential_eV": 2.02}, "standard_errors": {}, "definitions": {"work_of_separation_J_per_m2": "The energy to part the interface into two relaxed slabs, with the film still strained.", "shortest_distance_across_A": "The shortest distance between an atom of the substrate and one of the film.", "contact_potential_eV": "The film's work function less the substrate's, on the bare faces that join."}, "search": ["the learned potential PET-MAD, with D3's dispersion, relaxed 32 placings of 2 pairs of endings, and has a work of separation of 3.81 J/m² for this one", "YGe ends, before relaxing and in one cell of its face, in YGe, YGe at 2.0 Å", "Ir₃Si ends, before relaxing and in one cell of its face, in Ir₄, Ir₂Si₂ at 2.0 Å"], "other_endings": ["in the same DFT with Ir₃Si ending in Ir₂Si₂, Ir₄ at 2.0 Å, which ranks 0.96 J/m² behind: contact potential +1.73 eV and work of separation 2.83 J/m², with a bare work function of 4.98 eV for Ir₃Si and Ir–Ge nearest across (its joined cell's furthest atom, of Ir, moved 1.85 Å; less sure, for a rearranged joined cell)"], "bonding": "shortest distance across 2.39 Å (Ir–Ge, the film's atom first); contacts within 1.17 times their covalent radii and 0.7 Å of both atoms' shortest: Ir–Ge 15.8 per nm² at 2.39–2.77 Å, Ir–Y 14.0 per nm² at 2.69–3.15 Å", "structure": {"cell_A": [[0.0, 10.685, 0.0], [-10.691, 5.343, 0.0], [0.0, 0.0, 35.84]], "symbols": "Y Ge Y Ge Y Ge Y Ge Y Ge Y Ge Y Ge Y Ge Y Ge Y Ge Y Ge Y Ge Y Ge Y Ge Y Ge Y Ge Y Ge Y Ge Y Ge Y Ge Y Ge Y Ge Y Ge Y Ge Y Ge Y Ge Y Ge Y Ge Y Ge Y Ge Ir Ir Si Si Ir Ir Ir Ir Ir Ir Si Si Ir Ir Ir Ir Ir Ir Si Si Ir Ir Ir Ir Ir Ir Si Si Ir Ir Ir Ir Ir Ir Si Si Ir Ir Ir Ir Ir Ir Si Si Ir Ir Ir Ir Ir Ir Si Si Ir Ir Ir Ir Ir Ir Si Si Ir Ir Ir Ir Ir Ir Si Si Ir Ir Ir Ir Ir Ir Si Si Ir Ir Ir Ir Ir Ir Si Si Ir Ir Ir Ir Ir Ir Si Si Ir Ir Ir Ir", "substrate_atoms": 60, "positions_from_the_learned_potential_A": [[-4.27, 12.17, 6.99], [-4.27, 4.72, 6.93], [-6.41, 3.93, 8.93], [-6.41, 11.65, 8.95], [-4.27, 12.2, 10.96], [-4.28, 4.49, 10.97], [-6.42, 3.88, 12.94], [-6.39, 11.61, 13.0], [-4.3, 12.19, 15.05], [-4.29, 4.41, 14.86], [-6.5, 3.98, 16.88], [-6.48, 11.77, 17.45], [-2.14, 6.82, 6.99], [-2.13, 10.06, 6.93], [-4.27, 9.27, 8.93], [-4.28, 6.3, 8.95], [-2.14, 6.86, 10.96], [-2.14, 9.83, 10.97], [-4.29, 9.23, 12.94], [-4.3, 6.26, 12.94], [-2.18, 6.87, 14.88], [-2.17, 9.86, 14.85], [-4.09, 9.29, 17.06], [-4.31, 6.2, 17.17], [-10.69, 6.82, 6.99], [-10.69, 10.06, 6.93], [-2.14, 3.93, 8.93], [-2.14, 11.65, 8.95], [-10.69, 6.86, 10.96], [-10.69, 9.83, 10.97], [-2.13, 3.88, 12.93], [-2.15, 11.62, 12.98], [-10.65, 6.89, 14.93], [-10.67, 9.88, 14.8], [-2.05, 3.94, 16.82], [-1.28, 1.16, 17.54], [-8.55, 12.17, 6.99], [-8.55, 4.72, 6.93], [-10.69, 14.61, 8.93], [-10.69, 11.65, 8.95], [-8.55, 12.2, 10.96], [-8.55, 4.49, 10.97], [-0.02, 9.24, 12.93], [-10.68, 11.63, 12.94], [-8.51, 12.24, 14.92], [-8.58, 4.49, 14.84], [-0.02, 9.21, 16.82], [-0.89, 6.52, 17.48], [-6.41, 6.82, 6.99], [-6.41, 10.06, 6.93], [-8.55, 9.27, 8.93], [-8.55, 6.3, 8.95], [-6.41, 6.86, 10.96], [-6.41, 9.83, 10.97], [-8.52, 9.24, 12.93], [-8.54, 6.28, 12.94], [-6.4, 6.93, 14.98], [-6.4, 9.86, 14.95], [-8.76, 9.53, 16.99], [-8.43, 6.67, 17.16], [-6.37, 11.86, 28.87], [-3.7, 9.2, 28.87], [-6.37, 9.2, 28.91], [-3.71, 11.86, 28.91], [-8.04, 10.86, 26.94], [-4.71, 12.87, 26.95], [-7.38, 13.53, 26.95], [-5.36, 10.2, 26.94], [-3.7, 9.19, 25.01], [-6.37, 11.87, 25.01], [-3.7, 11.87, 25.0], [-6.37, 9.19, 25.0], [-5.37, 2.87, 23.09], [-7.36, 10.2, 23.02], [-4.68, 10.87, 23.05], [-8.04, 12.86, 23.06], [-6.31, 11.96, 21.12], [-3.69, 9.16, 21.12], [-6.47, 9.08, 21.12], [-3.85, 11.98, 21.07], [-8.1, 10.91, 19.29], [-4.7, 12.89, 18.96], [-7.43, 13.54, 19.21], [-5.46, 10.19, 19.28], [-6.37, 6.52, 28.87], [-3.7, 3.85, 28.87], [-6.37, 3.86, 28.91], [-3.71, 6.52, 28.91], [-8.04, 5.52, 26.94], [-4.71, 7.53, 26.95], [-7.38, 8.19, 26.95], [-5.36, 4.86, 26.94], [-3.7, 3.85, 25.01], [-6.37, 6.53, 25.01], [-3.7, 6.53, 25.0], [-6.37, 3.85, 25.0], [-5.38, 8.2, 23.06], [-7.38, 4.84, 23.05], [-4.71, 5.54, 23.05], [-8.06, 7.51, 23.05], [-6.42, 6.52, 21.12], [-3.78, 3.84, 21.09], [-6.4, 3.82, 21.13], [-3.71, 6.55, 21.14], [-8.08, 5.48, 19.21], [-4.74, 7.55, 19.22], [-7.36, 8.19, 19.07], [-5.38, 4.91, 19.2], [-1.03, 1.18, 28.87], [-9.05, 14.54, 28.87], [-1.02, 9.2, 28.91], [-9.05, 6.52, 28.91], [-2.69, 10.86, 26.94], [-10.06, 7.53, 26.95], [-2.04, 2.85, 26.95], [-0.02, 10.2, 26.94], [-9.05, 14.54, 25.01], [-1.03, 1.18, 25.01], [-9.05, 6.53, 25.0], [-1.03, 9.19, 25.0], [-0.03, 2.86, 23.07], [-2.01, 10.21, 23.04], [-10.03, 5.53, 23.05], [-2.72, 2.17, 23.04], [-0.98, 1.25, 21.13], [-9.07, 14.5, 21.13], [-1.15, 9.09, 21.1], [-9.16, 6.61, 21.06], [-2.79, 10.88, 19.24], [-10.03, 7.53, 18.94], [-2.1, 2.84, 19.28], [-0.06, 10.22, 19.3], [-1.03, 6.52, 28.87], [-9.05, 9.2, 28.87], [-1.02, 3.86, 28.91], [-9.05, 11.86, 28.91], [-2.69, 5.52, 26.94], [-10.06, 12.87, 26.95], [-2.04, 8.19, 26.95], [-0.02, 4.86, 26.94], [-9.05, 9.19, 25.01], [-1.03, 6.53, 25.01], [-9.05, 11.87, 25.0], [-1.03, 3.85, 25.0], [-0.04, 8.2, 23.06], [-2.04, 4.84, 23.03], [-10.05, 10.85, 23.04], [-2.7, 7.52, 23.07], [-1.04, 6.53, 21.07], [-9.06, 9.12, 21.06], [-0.99, 3.87, 21.12], [-9.19, 11.98, 21.15], [-2.77, 5.58, 19.11], [-10.01, 12.88, 19.08], [-2.02, 8.25, 19.05], [-0.08, 4.81, 19.11]], "relaxed_positions_A": [[-4.27, 12.17, 6.99], [-4.27, 4.72, 6.93], [-6.41, 3.93, 8.93], [-6.41, 11.65, 8.95], [-4.27, 12.2, 10.96], [-4.28, 4.49, 10.97], [-6.42, 3.93, 12.96], [-6.4, 11.68, 13.03], [-4.29, 12.22, 15.13], [-4.27, 4.49, 14.89], [-6.51, 4.02, 16.9], [-6.44, 11.78, 17.43], [-2.14, 6.82, 6.99], [-2.13, 10.06, 6.93], [-4.27, 9.27, 8.93], [-4.28, 6.3, 8.95], [-2.14, 6.86, 10.96], [-2.14, 9.83, 10.97], [-4.3, 9.28, 12.95], [-4.3, 6.31, 12.95], [-2.18, 6.91, 14.91], [-2.17, 9.91, 14.87], [-4.12, 9.29, 17.02], [-4.32, 6.17, 17.18], [-10.69, 6.82, 6.99], [-10.69, 10.06, 6.93], [-2.14, 3.93, 8.93], [-2.14, 11.65, 8.95], [-10.69, 6.86, 10.96], [-10.69, 9.83, 10.97], [-2.13, 3.91, 12.94], [-2.15, 11.67, 13.01], [-10.64, 6.93, 14.98], [-10.66, 9.91, 14.8], [-2.01, 3.99, 16.84], [-1.32, 1.19, 17.53], [-8.55, 12.17, 6.99], [-8.55, 4.72, 6.93], [-10.69, 14.61, 8.93], [-10.69, 11.65, 8.95], [-8.55, 12.2, 10.96], [-8.55, 4.49, 10.97], [-0.02, 9.27, 12.95], [-10.68, 11.68, 12.97], [-8.53, 12.27, 15.01], [-8.59, 4.57, 14.88], [-0.04, 9.24, 16.84], [-0.87, 6.56, 17.48], [-6.41, 6.82, 6.99], [-6.41, 10.06, 6.93], [-8.55, 9.27, 8.93], [-8.55, 6.3, 8.95], [-6.41, 6.86, 10.96], [-6.41, 9.83, 10.97], [-8.52, 9.28, 12.94], [-8.54, 6.33, 12.95], [-6.41, 6.96, 14.98], [-6.4, 9.92, 14.98], [-8.76, 9.51, 16.95], [-8.39, 6.68, 17.19], [-6.38, 11.87, 28.88], [-3.71, 9.21, 28.88], [-6.38, 9.21, 28.91], [-3.71, 11.87, 28.91], [-8.05, 10.87, 26.95], [-4.72, 12.88, 26.95], [-7.39, 13.54, 26.95], [-5.37, 10.21, 26.95], [-3.71, 9.2, 25.02], [-6.38, 11.88, 25.02], [-3.71, 11.88, 25.01], [-6.38, 9.2, 25.01], [-5.38, 2.88, 23.08], [-7.36, 10.18, 23.03], [-4.69, 10.89, 23.07], [-8.06, 12.86, 23.09], [-6.36, 11.95, 21.13], [-3.72, 9.18, 21.14], [-6.43, 9.09, 21.14], [-3.86, 11.99, 21.09], [-8.1, 10.93, 19.24], [-4.7, 12.88, 19.0], [-7.42, 13.55, 19.2], [-5.45, 10.21, 19.28], [-6.38, 6.53, 28.88], [-3.71, 3.86, 28.88], [-6.38, 3.87, 28.91], [-3.71, 6.53, 28.91], [-8.05, 5.53, 26.95], [-4.72, 7.54, 26.95], [-7.39, 8.2, 26.95], [-5.37, 4.87, 26.95], [-3.71, 3.86, 25.02], [-6.38, 6.54, 25.02], [-3.71, 6.54, 25.01], [-6.38, 3.86, 25.01], [-5.39, 8.22, 23.09], [-7.36, 4.85, 23.07], [-4.69, 5.55, 23.08], [-8.07, 7.5, 23.05], [-6.38, 6.52, 21.12], [-3.75, 3.87, 21.11], [-6.43, 3.82, 21.13], [-3.73, 6.57, 21.15], [-8.07, 5.51, 19.24], [-4.71, 7.56, 19.21], [-7.35, 8.23, 19.1], [-5.37, 4.9, 19.23], [-1.04, 1.19, 28.88], [-9.06, 14.55, 28.88], [-1.03, 9.21, 28.91], [-9.06, 6.53, 28.91], [-2.7, 10.87, 26.95], [-10.07, 7.54, 26.95], [-2.04, 2.86, 26.95], [-0.02, 10.21, 26.95], [-9.06, 14.55, 25.02], [-1.03, 1.19, 25.02], [-9.06, 6.54, 25.01], [-1.03, 9.2, 25.01], [-0.03, 2.88, 23.08], [-2.01, 10.2, 23.06], [-10.02, 5.55, 23.07], [-2.73, 2.17, 23.05], [-1.0, 1.23, 21.15], [-9.04, 14.53, 21.15], [-1.16, 9.11, 21.13], [-9.19, 6.62, 21.08], [-2.79, 10.9, 19.28], [-10.01, 7.55, 18.97], [-2.1, 2.85, 19.3], [-0.05, 10.21, 19.34], [-1.04, 6.53, 28.88], [-9.06, 9.21, 28.88], [-1.03, 3.87, 28.91], [-9.06, 11.87, 28.91], [-2.7, 5.53, 26.95], [-10.07, 12.88, 26.95], [-2.04, 8.2, 26.95], [-0.02, 4.87, 26.95], [-9.06, 9.2, 25.02], [-1.03, 6.54, 25.02], [-9.06, 11.88, 25.01], [-1.03, 3.86, 25.01], [-0.05, 8.22, 23.06], [-2.02, 4.84, 23.05], [-10.04, 10.87, 23.06], [-2.7, 7.52, 23.08], [-1.04, 6.54, 21.07], [-9.06, 9.15, 21.06], [-0.99, 3.86, 21.14], [-9.12, 11.95, 21.16], [-2.77, 5.6, 19.15], [-10.01, 12.87, 19.14], [-2.02, 8.26, 19.08], [-0.08, 4.85, 19.14]], "largest_force_eV_per_A": 0.049}, "run_times": ["structure search with the learned potential PET-MAD and D3 (156 atoms): 399 s on 16 vCPUs (AMD EPYC).", "r²SCAN+rVV10 relaxation of a slab in our DFT code, 5 runs (60 to 156 atoms): 41 to 964 s each on 16 vCPUs (AMD EPYC, Intel Xeon).", "r²SCAN+rVV10 single point of a slab in our DFT code, 2 runs (156 atoms): 288 to 389 s each on 60 vCPUs (Intel Xeon).", "r²SCAN+rVV10 single point of a slab in our DFT code, 3 runs (60 to 96 atoms): 83 to 289 s each on 16 vCPUs (AMD EPYC, Intel Xeon)."]}